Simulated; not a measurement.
{"material": "rutile TiO₂, as a (110) film clamped to the lattice of IrO₂", "wanted": "its permittivity, soft modes and gap, as a capacitor's dielectric", "series": ["rutile TiO₂, as a (110) film clamped to the lattice of an electrode: the electrode changes", "rutile TiO₂, as a (110) film strained towards the lattice of IrO₂: the share of the misfit changes", "rutile TiO₂, as a (hkl) film clamped to the lattice of IrO₂: the film's plane changes"], "method": "Plane-wave PAW DFT in VASP 6.6.1 (a patched build, r10), at 0 K and without spin, in a neutral periodic cell, Ti₈O₁₆. It has a cutoff of 600 eV, mostly the GW potentials, a correction for Pulay stress, and 16 k-points, moved a quarter of a step off Γ. The learned potential PET-MAD searched for distortions from 33 shaken starts, and PBEsol relaxed its lowest minimum. As that was polar, PBEsol also relaxed three starts with rutile's vibration at (½, ½, ¼) in place of the polar shift, of which none ended clearly lower. Each functional relaxed the atoms and the lattice itself, and went on downhill wherever a vibration at Γ was unstable, alone or with a strain, whose stiffness was taken from the learned potential. So only distortions with this cell's period were tried. The film is a bulk cell with no surfaces, which can stretch and shear out of its plane. Its strain is counted from the stress-free cell's lattice in the same functional, made tetragonal at its own volume, and is positive in tension. The electrode gives only its lattice, which is relaxed in that functional without spin. The misfit is between the two crystals' lattices, each averaged to its ideal phase's symmetry. Force constants are by central differences: along all 69 directions in PBEsol, and along the soft and polar ones (12 in r²SCAN+rVV10 and 12 in the LDA) in the others, with PBEsol's between the rest. Optical permittivities and Born charges are by perturbation theory, which VASP doesn't have for meta-GGAs. So each permittivity that is labelled r²SCAN+rVV10 has that functional's structure and forces, but PBEsol's optical part and Born charges on that structure. For fields of 1 MV/cm, the atoms are relaxed at fixed strain under the field's forces on their zero-field Born charges, with the symmetry that the field leaves. Gaps are on a finer mesh through Γ. A hybrid's is for the r²SCAN+rVV10 structure, as PBEsol's gap there plus the hybrid's change from it on a coarse mesh. The dielectric-dependent hybrid is PBE0 with its share of exact exchange set to 1 over PBEsol's mean optical permittivity there.", "definitions": "Permittivities are relative and at fixed strain, for one domain with classical ions at 0 K, and have no part from moving walls, hopping defects or carriers. a, b and c are the conventional axes of the ideal rutile structure, as this cell deforms them. Where it shears them, values along a, b and c are along the three perpendicular directions that lie nearest to them. A mean is a third of the trace. A numerical range is for every force constant being 0.1 eV/Å² stiffer or softer, and a permittivity is given as over a value where a direction that carries a dipole is too flat to resolve. The permittivity between two fields is the change in electric displacement over the change in field, each applied to the relaxed cell. An axis's soft mode is the lowest transverse vibration that gives at least a tenth of the ions' permittivity along it, or else the one that gives most. Where several give about a tenth, a slight change in the forces can change which that is. Even with no strain, a film's plane can split equal vibrations, and so their share. A negative frequency is an imaginary one. A polar distortion is one that allows a polarisation which the ions on their ideal sites wouldn't, and may be only a dopant's off-centring. Shifts are from the nearest ideal sites, less the anions' mean shift. Their polarisation has no part from the electrons, and includes that of the atoms that move around a dopant or vacancy, which isn't ferroelectricity. Space groups hold within 0.012 Å, and coordinations are Hoppe's effective ones. A cell's framework is the bonds of the cations on Ti's sites, up to 1.3 times each one's mean length. The cell counts as its phase while it keeps most of the ideal framework's bonds, gains few others, and keeps roughly its shape, so it may be tilted, distorted, or rebuilt around a dopant.", "known_errors": ["Against measurements, where the first method is judged by marks that were set beforehand. In these checks alone, a cell with any polar distortion counts as having a 1/ε of 0, since none of the measured crystals is ferroelectric.", "1/ε of rutile, anatase, SnO₂ and GeO₂ at room temperature, in r²SCAN+rVV10, PBEsol and the LDA: 7 values are off by a mean 27%, 31% and 21%, or with signs −23%, −31% and −19% (mark 20%). That misses.", "1/ε of rutile, titanates and BaZrO₃ under 50 K, in r²SCAN+rVV10, PBEsol and the LDA: 6 values are off by a mean 32%, 49% and 31%, or with signs −27%, −49% and −2.7% (mark 20%). That misses.", "1/ε between undoped oxides or their axes, in r²SCAN+rVV10, PBEsol and the LDA: 20 changes are off by 23%, 24% and 26% of their mean size (mark 50%); the sign is right in 20, 20 and 20 of 20 (mark 80%). That passes. Scored again afterwards, with each polar cell's own permittivity: 20 changes are off by 24%, 26% and 26% of their mean size; the sign is right in 20, 19 and 20 of 20.", "Anatase's soft mode under strain, with no measurement on strained rutile, in r²SCAN+rVV10, PBEsol and the LDA: 3 changes are off by 113%, 121% and 62% of their mean size (mark 50%); the sign is right in 3, 3 and 3 of 3 (mark 100%). That misses.", "SrTiO₃'s permittivity between ±1 MV/cm at room temperature, from a fit that is probably extrapolated, and which of two directions in rutile a field lowers more, in r²SCAN+rVV10, PBEsol and the LDA: 1 value is off by 39%, 54% and 17%, or with signs 39%, 54% and 17% (mark 30%); the sign is right in 1, 1 and 1 of 1 (mark 100%). That misses.", "Undoped oxides' soft modes at room temperature, in r²SCAN+rVV10, PBEsol and the LDA: 11 values are off by a mean 17%, 27% and 15%, or with signs −14%, −27% and −9% (mark 15%). That misses.", "Lattice constants from rutile to RuO₂, IrO₂ and SnO₂, in r²SCAN+rVV10, PBEsol and the LDA: 6 changes are off by 10%, 17% and 16% of their mean size (mark 20%); the sign is right in 6, 6 and 6 of 6 (mark 100%). That passes.", "Undoped oxides' lattice constants at room temperature, in r²SCAN+rVV10, PBEsol and the LDA: 12 values are off by a mean 0.2%, 0.3% and 1.2%, or with signs −0.2%, −0.3% and −1.2% (mark 0.5%). That passes.", "Undoped oxides' optical permittivity, which for the first method is PBEsol's on its structure, in r²SCAN+rVV10, PBEsol and the LDA: 7 values are off by a mean 15%, 16% and 15%, or with signs 15%, 16% and 15% (mark 10%). That misses.", "Undoped oxides' gaps, mostly optical ones, in HSE06, the dielectric-dependent hybrid, r²SCAN+rVV10, PBEsol and the LDA: 18 values are off by a mean 8%, 6%, 29%, 42% and 40%, or with signs −2.6%, 3.0%, −29%, −42% and −40% (mark 10%); 11 changes are off by 38%, 20%, 38%, 48% and 43% of their mean size (mark 50%); the sign is right in 10, 11, 10, 9 and 10 of 11 (mark 80%). That passes.", "Undoped rutile TiO₂ is much too soft here. Its permittivity in r²SCAN+rVV10 is about 270 along a and 440 along c, against a measured 90 and 167 at room temperature, and 115 and 251 at 4 K (Samara and Peercy). So it probably turns polar too readily with strain or dopants. In PBEsol even the stress-free crystal distorts, by its vibration at (½, ½, ¼), which the real one doesn't.", "A ferroelectric cell's permittivity is that of one frozen domain. So a dopant or strain that makes it more polar can lower it here, and yet raise it at room temperature, by bringing the Curie point nearer. No such permittivity has a check against measurements.", "A finer k-mesh moved a soft mode's force constant by up to 0.1 eV/Å² in rutile, anatase and SrTiO₃, which is about 3% of a permittivity of 100, and 30% of one of 1,000. Equivalent axes can differ by as much. Four cases were repeated whole on finer meshes, which moved their gaps by under 1%.", "In the first 63 repeats in Quantum ESPRESSO, with other potentials, PBEsol's 1/ε differed by a median 3%. Soft crystals differed more: KTaO₃'s permittivity was about 330 here and 2,500 there, and BaO's 109 and 75.", "The learned potential slightly favours polar forms. Of the first 135 cells that were searched again from another seed, two ended lower, by 1 and 4 meV per formula unit. "], "doubts": ["Some of these results are doubtful; see the notes after them."], "static_permittivity_normal_to_the_film": {"r²SCAN+rVV10": 94.8, "PBEsol": 83.0, "LDA": 85.9}, "static_permittivity_along_a_b_c": {"r²SCAN+rVV10": [86.0, 86.0, 49.5], "PBEsol": [74.4, 74.4, 41.3], "LDA": [79.9, 79.9, 48.5]}, "mean_static_permittivity": {"r²SCAN+rVV10": 73.9, "PBEsol": 63.4, "LDA": 69.4}, "principal_static_permittivities": {"r²SCAN+rVV10": [49.5, 77.3, 94.8], "PBEsol": [41.3, 65.8, 83.0], "LDA": [48.5, 73.9, 85.9]}, "optical_permittivity_along_a_b_c": {"PBEsol on the r²SCAN+rVV10 structure": [7.39, 7.39, 7.43], "PBEsol": [7.24, 7.24, 7.19], "LDA": [7.42, 7.42, 7.44]}, "normal to the film": {"static_permittivity's_numerical_range": {"r²SCAN+rVV10": [92.1, 97.8], "PBEsol": [80.7, 85.5], "LDA": [83.5, 88.4]}, "permittivity_between_fields_of_±1_MV_per_cm": {"r²SCAN+rVV10": 94.2, "PBEsol": 82.8, "LDA": 85.4}, "polarisation_gained_in_each_field_uC_per_cm2": {"r²SCAN+rVV10": [8.25, 8.25], "PBEsol": [7.24, 7.24], "LDA": [7.47, 7.47]}, "energy_stored_in_each_field_J_per_cm3": {"r²SCAN+rVV10": [4.07, 4.07], "PBEsol": [3.59, 3.59], "LDA": [3.7, 3.7]}}, "soft_mode_along_a_b_c_per_cm": {"r²SCAN+rVV10": [166, 166, 251], "PBEsol": [165, 165, 262], "LDA": [168, 168, 254]}, "its_share_of_the_ions'_permittivity": {"r²SCAN+rVV10": [0.48, 0.48, 0.92], "PBEsol": [0.45, 0.45, 0.89], "LDA": [0.45, 0.45, 0.93]}, "the_cell's_lowest_and_highest_optical_vibration_per_cm": {"PBEsol": [62, 844]}, "gap_eV": {"r²SCAN+rVV10": 2.51, "PBEsol": 2.18, "LDA": 2.15, "HSE06": 3.68, "dielectric-dependent hybrid": 3.35}, "dielectric-dependent_hybrid's_share_of_exact_exchange": 0.135, "space_group": {"r²SCAN+rVV10": "Cmm2, with a polar distortion", "PBEsol": "Cmm2, with a polar distortion", "LDA": "Cmm2, with a polar distortion"}, "a_b_c_A": {"r²SCAN+rVV10": [4.492, 4.492, 3.161], "PBEsol": [4.498, 4.498, 3.154], "LDA": [4.456, 4.456, 3.14]}, "angles_deg": {"r²SCAN+rVV10": [90.0, 90.0, 89.5], "PBEsol": [90.0, 90.0, 89.4], "LDA": [90.0, 90.0, 89.6]}, "volume_per_formula_unit_A3": {"r²SCAN+rVV10": 31.89, "PBEsol": 31.91, "LDA": 31.16}, "mean_polar_shift_of_Ti_along_a_b_c_A": {"r²SCAN+rVV10": [0.0, 0.0, 0.207], "PBEsol": [0.0, 0.0, 0.23], "LDA": [0.0, 0.0, 0.206]}, "polarisation_of_the_ions'_shifts_by_formal_charges_uC_per_cm2": {"r²SCAN+rVV10": 41.6, "PBEsol": 46.2, "LDA": 42.4}, "as_a_film": {"normal_along_a_b_c": [0.71, 0.71, 0.0], "electrode's_a_c_A": {"r²SCAN+rVV10": [4.474, 3.161], "PBEsol": [4.472, 3.154], "LDA": [4.44, 3.14]}, "strain_of_a_c_that_sets_the_plane_percent": {"r²SCAN+rVV10": [-2.4, 7.12], "PBEsol": [-2.63, 7.32], "LDA": [-2.46, 7.55]}, "mean_stress_in_the_plane_GPa": {"r²SCAN+rVV10": 6.7, "PBEsol": 5.3, "LDA": 7.4}, "energy_over_the_stress-free_cell_meV_per_formula_unit": {"r²SCAN+rVV10": 140.2, "PBEsol": 128.3, "LDA": 154.6}}, "what_explains_them_in_r²SCAN+rVV10": {"by_element": {"Ti": {"mean_bond_A": 1.931, "shortest_bond_A": 1.858, "coordination": 5.1, "largest_shift_A": 0.22, "mean_PBEsol_born_charge_along_a_b_c_e": [6.29, 6.29, 6.25]}, "O": {"largest_shift_A": 0.02, "mean_PBEsol_born_charge_along_a_b_c_e": [-3.14, -3.14, -3.12]}}, "framework's_bonds": {"ideal": 48, "lost": 0, "new": 0}, "valence_edge": {"over_the_mean_potential_at_the_oxygen_cores_eV": 122.74, "elements'_shares": {"O": 1.0}}, "conduction_edge": {"over_the_mean_potential_at_the_oxygen_cores_eV": 125.25, "elements'_shares": {"Ti": 0.95, "O": 0.05}}}, "changes": {"from": "rutile TiO₂, as a (110) film at 0% biaxial strain", "1000 over the static permittivity normal to the film": {"r²SCAN+rVV10": 6.8, "PBEsol": 8.6, "LDA": 6.5, "methods_agree_on_the_sign": "yes"}, "1000 over the mean static permittivity": {"r²SCAN+rVV10": 10.4, "PBEsol": 13.8, "LDA": 10.3, "methods_agree_on_the_sign": "yes"}, "the permittivity between fields of ±1 MV/cm normal to the film": {"r²SCAN+rVV10": -98.8, "PBEsol": -142.2, "LDA": -77.6, "methods_agree_on_the_sign": "yes"}, "the gap, in eV": {"r²SCAN+rVV10": 0.3, "PBEsol": 0.31, "LDA": 0.31, "HSE06": 0.28, "dielectric-dependent hybrid": 0.35, "methods_agree_on_the_sign": "yes"}}, "r²SCAN+rVV10_structure": {"cell_A": [[4.511, 4.511, 0.0], [4.474, -4.474, 0.0], [-4.492, -0.018, -6.321]], "fractional_positions": {"Ti": "0.3632 0.8632 0.7265; 0.1132 0.6132 0.2265; 0.8632 0.3632 0.7265; 0.2399 0.2399 0.4798; 0.6132 0.1132 0.2265; 0.9899 0.9899 0.9798; 0.7399 0.7399 0.4798; 0.4899 0.4899 0.9798", "O": "0.3805 0.1831 0.7610; 0.3805 0.5779 0.7610; 0.0574 0.7554 0.5108; 0.4534 0.7554 0.5108; 0.1305 0.3279 0.2610; 0.1305 0.9331 0.2610; 0.2034 0.5054 0.0108; 0.8805 0.0779 0.7610; 0.8805 0.6831 0.7610; 0.5574 0.2554 0.5108; 0.9534 0.2554 0.5108; 0.6305 0.4331 0.2610; 0.3074 0.0054 0.0108; 0.7034 0.0054 0.0108; 0.6305 0.8279 0.2610; 0.8074 0.5054 0.0108"}}, "notes_on_the_results": {"doubts": ["In r²SCAN+rVV10, PBEsol and the LDA the cell is polar, so its permittivity may be a frozen ferroelectric's, and far from that at room temperature."]}, "run_times": ["a search with the learned potential PET-MAD, 3 runs (12 to 24 atoms): 35 to 65 s each on 16 vCPUs (AMD EPYC, Intel Xeon).", "PBEsol relaxation in VASP, 16 runs (12 to 24 atoms): 101 to 1,281 s each on 16 vCPUs (AMD EPYC, Intel Xeon).", "PBEsol forces on displaced atoms in VASP, 10 runs (24 atoms): 512 to 1,006 s each on 16 vCPUs (AMD EPYC, Intel Xeon).", "r²SCAN+rVV10 relaxation in VASP, 3 runs (12 to 24 atoms): 799 to 1,492 s each on 16 vCPUs (AMD EPYC, Intel Xeon).", "PBEsol permittivity and Born charges by perturbation theory in VASP, 3 runs (24 atoms): 1,130 to 1,319 s each on 16 vCPUs (AMD EPYC).", "r²SCAN+rVV10 forces on displaced atoms in VASP, 5 runs (24 atoms): 601 to 1,290 s each on 16 vCPUs (AMD EPYC, Intel Xeon).", "r²SCAN+rVV10 relaxation under constant forces in VASP (24 atoms): 1,438 s on 16 vCPUs (AMD EPYC).", "r²SCAN+rVV10 levels on a fine mesh in VASP (24 atoms): 489 s on 16 vCPUs (AMD EPYC).", "PBEsol relaxation under constant forces in VASP (24 atoms): 296 s on 16 vCPUs (AMD EPYC).", "PBEsol levels on a fine mesh in VASP, 3 runs (24 atoms): 152 to 335 s each on 16 vCPUs (AMD EPYC, Intel Xeon).", "LDA relaxation in VASP, 3 runs (12 to 24 atoms): 209 to 877 s each on 16 vCPUs (AMD EPYC).", "LDA forces on displaced atoms in VASP, 2 runs (24 atoms): 286 to 724 s each on 16 vCPUs (AMD EPYC, Intel Xeon).", "LDA permittivity and Born charges by perturbation theory in VASP (24 atoms): 1,269 s on 16 vCPUs (Intel Xeon).", "LDA relaxation under constant forces in VASP (24 atoms): 322 s on 16 vCPUs (AMD EPYC).", "LDA levels on a fine mesh in VASP (24 atoms): 224 s on 16 vCPUs (AMD EPYC).", "HSE06 single point in VASP, 2 runs (24 atoms): 667 to 705 s each on 32 vCPUs (AMD EPYC).", "dielectric-dependent hybrid single point in VASP (24 atoms): 492 s on 32 vCPUs (AMD EPYC)."]}